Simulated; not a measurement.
{"series": "Y on Ba's site in different crystals", "what_changes": "the host, in order of its band gap", "about": "These values are gathered from the members' own records, and the series may have further members that aren't given here. A pair of members is compared in the methods that have both. The methods disagree on it if two put it in opposite orders, each by more than any stated margin, and it's otherwise too close to tell if one is within that margin. Signs are counted likewise. A percentage is null where the mean size is within the margin. Agreement between methods doesn't show that they're right.", "quantities": [{"quantity": "the donor level, at which it stops being positive, in eV below the conduction-band bottom", "methods_and_checks": ["Each member is one guest atom in a supercell at one k-point, corrected for the cell's size, and usually by a larger cell in r²SCAN, which in narrow gaps has four. With VASP its structures were searched for in PBEsol and relaxed in r²SCAN, with rVV10 where that is named. The hybrids HSE06 and DD-RSH-CAM, in our DFT code, start mainly from those and from each other's, and r²SCAN's levels are set against HSE06's band edges, so the three aren't independent. Spin–orbit coupling is left out. Where an element has several sites, members may be on different ones. A value that isn't settled is left out, and the members' own records have further doubts. On 104 measured levels r²SCAN was 14% of the gap off on average, which passed our mark. It missed on 3d metals on a site and in Ge. On 105 measured levels HSE06 was 13% of the gap off on average, which passed our mark. It missed on 3d metals on a site, on interstitials and in Ge. On 98 measured levels DD-RSH-CAM was 16% of the gap off on average, which passed our mark. It missed on 3d metals on a site, on interstitials, in Ge, on single acceptors, on interstitial hydrogen and on 3d metals. The tests of the method as it's run here weren't blind: the calculation, and our rules for which values count, were refined after results on those cases had been seen, though nothing was fitted to them. In earlier blind tests against measurement, all three passed our mark on hydrogen and missed it on single donors, and r²SCAN passed it on 3d metals and missed it on single acceptors. A level in the gap is never negative, so the tally of signs says nothing here."], "members": [{"member": "BaTiO3 (P4mm)", "note": "A hydrogen-like model gives it in r²SCAN. The host is probably unstable at 0 K.", "r²SCAN": 0.0, "HSE06": 0.0, "DD-RSH-CAM": 0.66}, {"member": "BaTiO3 (R3m)", "note": "It isn't settled in r²SCAN. It has no larger supercell.", "HSE06": 0.59, "DD-RSH-CAM": 1.3}], "agreement": {"margin": 0.05, "all methods": {"on_each_member's_sign": {"agree": 1, "disagree": 0, "too_close_to_tell": 1}, "on_each_pair's_order": {"agree": 1, "disagree": 0}}, "DD-RSH-CAM against HSE06": {"on_each_member's_sign": {"agree": 1, "disagree": 0, "too_close_to_tell": 1}, "on_each_pair's_order": {"agree": 1, "disagree": 0}, "mean_difference": 0.685, "mean_absolute_difference_as_percent_of_the_mean_size": 232.2, "mean_absolute_difference_in_changes_between_members_as_percent_of_their_mean_size": 8.5}}}, {"quantity": "formation energy from the elements at 0 K, with the Fermi level in mid-gap, in eV", "methods_and_checks": ["The guest comes from its element at 0 K, and any atom that it replaces returns to its own, so no compound limits their chemical potentials. The Fermi level is in the middle of HSE06's gap, and each method has its own lowest charge there. The elements have r²SCAN's structures and magnetic orders in each method, but for weak moments and moves worth under 0.05 eV, and any change that r²SCAN found in a larger supercell is added in each. Unless it's noted otherwise, the r²SCAN and rev-vdW-DF2 values are VASP's, shifted by our DFT code's difference from it on single points in r²SCAN. The HSE06 value comes from the same code and supercells as its levels, with no dispersion forces. The rev-vdW-DF2 value comes from single points in VASP on r²SCAN's structures and spins, at each charge within 0.5 eV of the lowest in r²SCAN. HSE06's and rev-vdW-DF2's formation energies haven't been checked against measurements."], "members": [{"member": "BaTiO3 (P4mm)", "note": "HSE06's value rests on elemental Y, and a hybrid is poorly suited to a metal with partly filled d bands. The host is probably unstable at 0 K.", "r²SCAN": -1.98, "HSE06": -2.16, "rev-vdW-DF2": -1.65}, {"member": "BaTiO3 (R3m)", "note": "HSE06's value rests on elemental Y, and a hybrid is poorly suited to a metal with partly filled d bands. It has no larger supercell.", "r²SCAN": -1.61, "HSE06": -1.69, "rev-vdW-DF2": -1.3}], "agreement": {"margin": 0.1, "all methods": {"on_each_member's_sign": {"agree": 2, "disagree": 0}, "on_each_pair's_order": {"agree": 1, "disagree": 0}}, "HSE06 against r²SCAN": {"on_each_member's_sign": {"agree": 2, "disagree": 0}, "on_each_pair's_order": {"agree": 1, "disagree": 0}, "mean_difference": -0.13, "mean_absolute_difference_as_percent_of_the_mean_size": 7.2, "mean_absolute_difference_in_changes_between_members_as_percent_of_their_mean_size": 27.0}, "rev-vdW-DF2 against r²SCAN": {"on_each_member's_sign": {"agree": 2, "disagree": 0}, "on_each_pair's_order": {"agree": 1, "disagree": 0}, "mean_difference": 0.32, "mean_absolute_difference_as_percent_of_the_mean_size": 17.8, "mean_absolute_difference_in_changes_between_members_as_percent_of_their_mean_size": 5.4}}}]}